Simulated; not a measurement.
{"formula": "TaNb4In", "space_group": "C2/m", "property": "optical response and colour of a metal", "method": {"name": "r²SCAN", "program": "dft", "known_error": "In our tests on 21 metals, its reflectance near 633 nm missed the measured one by 4 percentage points in the median, but by 19 to 28 in copper, TiN and AuAl₂, and in an earlier test by 38 in VN."}, "notes": ["The spectrum is that of independent particles, without local fields or spin–orbit coupling. The free electrons' damping isn't calculated, but taken as 0.1 eV. The transitions between bands are smeared by 0.1 eV, and their lifetimes, which would smooth peaks and dips, are left out.", "A reflectance is a flat surface's at normal incidence, and the colour is that of its mirror reflection in daylight. They and ε are means over polarisations. The film is free-standing and has that mean ε, and the sunlight is AM1.5G. The sphere is far smaller than the wavelength, and a value for a range is a mean over photon energy.", "The lowest plasmon is taken as the first energy at which ε₁ rises through zero with an ε₂ under 2, or under 5 if that zero is sharp. The strongest peak of energy loss can lie far higher. Over 8 eV ε₁ often grazes zero, so the plasmon can be many eV wide, and another zero could have counted. Its energy hasn't been tested against measurement."], "values": {"unscreened_plasma_energy_of_free_electrons_eV": 3.99, "least_unscreened_plasma_energy_over_polarisations_eV": 3.12, "polarisation_of_plasmon_and_onset": "in the direction in which the crystal conducts best", "lowest_plasmon_eV": 19.72, "interband_onset_eV": null, "reflectance_percent": {"450 nm": 52, "550 nm": 57, "633 nm": 57, "650 nm": 58}, "permittivity_at_633_nm": {"ε1": -1.3, "ε2": 23}, "interband_ε2": {"0.5 eV": 112, "0.75 eV": 70, "1 eV": 44, "1.25 eV": 38, "1.5 eV": 30, "2 eV": 23, "3 eV": 17, "5 eV": 14}, "plasmonic_quality_−ε1/ε2_at_633_nm": 0.06, "colour_CIELAB": {"L*": 80, "a*": 0, "b*": 4, "C*": 4}, "sunlight_absorbed_by_an_opaque_piece_percent": 37, "daylight_through_a_10_nm_film_percent": 20, "width_of_hyperbolic_range_eV": 0.0, "absorption_of_a_small_sphere_in_water_um2_per_um3": {"400 to 700 nm": 13, "700 to 1350 nm": 4.3}, "mean_interband_ε2_from_800_to_2500_nm": 53}, "structure": {"cell": {"a": 10.227, "b": 3.485, "c": 6.545, "beta": 106.33}, "sites": [["Ta", "2a", 0, 0, 0], ["Nb", "4i", 0.3261, 0, 0.6793], ["Nb", "4i", 0.3336, 0, 0.1637], ["In", "2c", 0, 0, 0.5]], "relaxed_in": "r²SCAN", "starting_structure": "a calculated one from the Alexandria database"}, "ground_state": {"method": "r²SCAN", "program": "dft", "energy_above_hull_meV_per_atom": 73, "magnetic_order": "none"}, "notes_on_the_results": {"notes": ["The free electrons' plasma energy is 3.99 eV (4.8 along b, 3.9 at 7° from c and 3.1 nearly perpendicular to the bc plane). The plasmon is given for light polarised in the direction in which the crystal conducts best. That polarisation's ε₁ first rises through zero at 1.86 eV, but with an ε₂ of 21 that is too damped to count as a plasmon. The lowest zero that is sharp, or has little loss, is the plasmon at 19.72 eV.", "For light polarised in the direction in which the crystal conducts best, the ε₂ of the transitions between bands is already over 1 at 0.3 eV, the lowest energy that is looked at, so no onset is given. A clear window, in which it stays under 1 just above the plasmon, is looked for only where the plasmon lies under 5 eV.", "At 633 nm, by axis, ε is −4.4 + 22i at 3° from a, −0.64 + 26i nearly perpendicular to the ab plane and 1.1 + 22i along b. Depending on the polarisation, the reflectance runs from 54 to 59%, a contrast of 4 points by the unrounded values.", "The absorption of a small sphere of it in water has no strong, clear peak between 0.5 and 5 eV, but rises to 39 μm² per μm³ by 5 eV. The sphere's plasmon needs ε₁ near −3.5 and a small ε₂.", "From 3.19 eV to 4.33 eV, ε₁ is negative for one polarisation and positive for another, and that is the widest of several such stretches. But to count as hyperbolic it has to be larger in size than ε₂ in both, and no such range is 0.05 eV wide. Within that stretch it comes nearest at 4.17 eV, where ε is −2.1 + 17i along b and 2.2 + 17i nearly perpendicular to the ab plane."]}, "run_times": {"this_property": ["r²SCAN single point with independent-particle optics (6 atoms, 588 k-points, 99 bands, k·p interpolation between the k-points): 2.1 min on 4 vCPUs (AMD EPYC)."]}}